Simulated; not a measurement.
{"material": "ZnO with Cd on 25% of the cation sites, as a (0001) film at 0% biaxial strain", "wanted": "its permittivity, stiffness and piezoelectric constants", "series": ["ZnO with 12 X on cation sites, in a cell of 48 formula units, as a film at 0% strain: the element X changes", "ZnO with n Cd on cation sites, in a cell of 48 formula units, as a film at 0% strain: the number n changes", "ZnO with 12 Cd on cation sites, in a cell of 48 formula units, as a film: the strain changes"], "method": "Plane-wave PAW DFT in our DFT code, at 0 K, in a neutral periodic cell of 48 formula units, Zn36Cd12O48, with a smooth cutoff centred at 570 eV (510 in HSE06). Structures were searched with the learned potential PET-MAD, and relaxed on the forces of r²SCAN+rVV10. The cations are in one fixed quasi-random arrangement. The film is a bulk cell with no surfaces, whose plane is held at this strain from the same composition's stress-free wurtzite phase (positive is tensile). Its height is free. Values in r²SCAN, PBEsol and LDA are each relaxed again in that functional, on its own lattice. Gaps are between the last filled and the first empty level on four k-points that include Γ, after a search for lower electronic states, and HSE06's are on the r²SCAN+rVV10 structures. Optical permittivities and Born charges are by perturbation theory, on k-points that our DFT code refines. The ions' harmonic response, the stiffness and the Berry phases are by finite differences on a shifted 2×2×2 k-mesh.", "definitions": "Permittivities are relative and at fixed strain, stiffnesses are at fixed field, and piezoelectric constants are the proper ones. All are those of one domain, with no part from moving walls, hopping defects or a change of phase. Axis 3 is c, from a cation to the anion that it bonds along c, and the tensors are averaged about it. d33f = e33/C33 and e31f = e31 − e33·C13/C33 are a clamped film's, kt² = e33²/(e33² + ε₀·ε33·C33), and the sound speed is the longitudinal one at open circuit. Stiffnesses are the slopes of the stress in the strained state, and C13 is that of σ3. The effective polar frequency is that at which one vibration with all the Born charges' strength would give the ions' part of the permittivity. The shifts are means along axis 3, for a field or a strain along it, and linearity is tested only there. Coordinations are Hoppe's effective ones.", "known_errors": ["Mean errors of r²SCAN+rVV10 against measurements at room temperature, with marks that were set beforehand: undoped wurtzites' stiffness, 5% on 15 values (mark 10%); undoped wurtzites' piezoelectric constants, 17% on 6 values (mark 20%); undoped wurtzites' static permittivity, 8% on 5 values (mark 15%); d33 in wurtzite alloys other than AlScN, 57% on 4 values (mark 30%), which misses; their gain in d33, 37% on 6 changes with doping (mark 50%); wurtzites' optical permittivity, 12% on 11 values (mark 10%) and 37% on 5 changes with doping (mark 50%), which misses.", "For ZnO and its alloys alone, the sizes were off by these amounts: static permittivity +12 to +18% (2 values); constants e +9 to +43% (3 values); constants d +71 to +122% (2 values); stiffness −19 to +14% (5 values); optical permittivity +13 to +20% (7 values).", "Most alloys' measured values are films' or resonators', and laboratories differ by up to about half, so that error may not all be the method's. Strained films, GaN's piezoelectric constants and hosts other than AlN, GaN and ZnO weren't checked against measurements.", "Against denser k-meshes, in three alloys, the semilocal permittivities, stiffnesses and e33 moved by 0.2% at most, and the shears' e by under 2%.", "In 8 polar cells VASP, along our DFT code's patterns of shifts, differed on average by 12.6% in the ions' part of ε33, 1.2% in e33 and 0.3% in C33.", "In 12 nitride alloys, the standard deviation between two or three quasi-random arrangements was 0 to 8% in e33, 1 to 12% in d33f and 0 to 5% in ε33."], "doubts": ["Some of these results are doubtful; see the notes after them."], "phases": {"wurtzite": {"static_permittivity_33": {"r²SCAN+rVV10": 10.57, "r²SCAN": 10.67, "PBEsol": 12.63, "LDA": 11.8}, "static_permittivity_11": {"r²SCAN+rVV10": 9.69, "r²SCAN": 9.73, "PBEsol": 12.02, "LDA": 11.27}, "optical_permittivity_33": {"r²SCAN+rVV10": 5.06, "r²SCAN": 4.97, "PBEsol": 6.57, "LDA": 6.3}, "optical_permittivity_11": {"r²SCAN+rVV10": 5.05, "r²SCAN": 4.95, "PBEsol": 6.84, "LDA": 6.52}, "e33_C_per_m2": {"r²SCAN+rVV10": 1.46, "r²SCAN": 1.39, "PBEsol": 1.36, "LDA": 1.44}, "e31_C_per_m2": {"r²SCAN+rVV10": -0.68, "r²SCAN": -0.65, "PBEsol": -0.65, "LDA": -0.7}, "e15_C_per_m2": {"r²SCAN+rVV10": -0.54, "r²SCAN": -0.51, "PBEsol": -0.51, "LDA": -0.56}, "d33f_pm_per_V": {"r²SCAN+rVV10": 7.89, "r²SCAN": 7.56, "PBEsol": 7.46, "LDA": 7.19}, "e31f_C_per_m2": {"r²SCAN+rVV10": -1.57, "r²SCAN": -1.46, "PBEsol": -1.44, "LDA": -1.55}, "thickness_coupling_kt2_percent": {"r²SCAN+rVV10": 10.9, "r²SCAN": 10.0, "PBEsol": 8.3, "LDA": 9.0}, "C33_GPa": {"r²SCAN+rVV10": 184, "r²SCAN": 184, "PBEsol": 182, "LDA": 200}, "C11_GPa": {"r²SCAN+rVV10": 186, "r²SCAN": 185, "PBEsol": 180, "LDA": 196}, "C12_GPa": {"r²SCAN+rVV10": 126, "r²SCAN": 121, "PBEsol": 116, "LDA": 131}, "C13_GPa": {"r²SCAN+rVV10": 113, "r²SCAN": 108, "PBEsol": 105, "LDA": 118}, "C44_GPa": {"r²SCAN+rVV10": 30, "r²SCAN": 32, "PBEsol": 30, "LDA": 31}, "sound_speed_along_c_km_per_s": {"r²SCAN+rVV10": 5.82, "r²SCAN": 5.81, "PBEsol": 5.71, "LDA": 5.9}, "gap_eV": {"r²SCAN+rVV10": 0.76, "r²SCAN": 0.81, "PBEsol": 0.31, "LDA": 0.36, "HSE06": 2.0}, "lattice_constants_A": {"r²SCAN+rVV10": [3.319, 5.303], "r²SCAN": [3.33, 5.321], "PBEsol": [3.321, 5.325], "LDA": [3.278, 5.261]}, "what_explains_them_in_r²SCAN+rVV10": {"c_over_a": 1.598, "mean_u": 0.3824, "least_and_most_buckling_of_a_column_A": [0.43, 0.7], "volume_per_cation_site_A3": 25.3, "density_g_per_cm3": 6.112, "by_element": {"Zn": {"coordination": 4.0, "bond_A": 1.973, "bader_charge_e": 1.29, "born_charge_11_33_e": [2.14, 2.16], "shift_against_O_pm_per_MV_per_cm": 0.32, "shift_against_O_pm_per_percent_of_strain": 1.25}, "Cd": {"coordination": 4.0, "bond_A": 2.177, "bader_charge_e": 1.21, "born_charge_11_33_e": [2.23, 2.28], "shift_against_O_pm_per_MV_per_cm": 0.44, "shift_against_O_pm_per_percent_of_strain": 2.29}, "O": {"coordination": 3.8, "bond_A": 2.004, "bader_charge_e": -1.27, "born_charge_11_33_e": [-2.16, -2.19]}}, "mean_stress_in_the_plane_GPa": 0.0, "effective_polar_frequency_11_33_per_cm": [387, 359], "ions'_part_of_the_permittivity_33": {"linear": 5.52, "between fields of ±1 MV/cm": 5.52}, "with_the_ions_clamped": {"e33_C_per_m2": -0.66, "C33_GPa": 281}, "ions'_part_of_e33_C_per_m2": {"linear": 2.12, "between strains of ±0.5%": 2.12}}}}, "changes": {"from": "ZnO with Cd on 25% of the cation sites, stress-free", "the wurtzite phase's static permittivity along c": {"r²SCAN+rVV10": 0.0, "r²SCAN": 0.0, "PBEsol": 0.0, "LDA": 0.0, "methods_agree_on_the_sign": "too close to tell"}, "the wurtzite phase's e33, in C/m²": {"r²SCAN+rVV10": 0.0, "r²SCAN": 0.0, "PBEsol": 0.0, "LDA": 0.0, "methods_agree_on_the_sign": "too close to tell"}, "the wurtzite phase's d33 with its plane clamped, in pm/V": {"r²SCAN+rVV10": -0.01, "r²SCAN": 0.0, "PBEsol": -0.01, "LDA": 0.0, "methods_agree_on_the_sign": "too close to tell"}, "the wurtzite phase's thickness coupling kt², in %": {"r²SCAN+rVV10": 0.0, "r²SCAN": 0.0, "PBEsol": 0.0, "LDA": 0.0, "methods_agree_on_the_sign": "too close to tell"}, "the wurtzite phase's C33, in GPa": {"r²SCAN+rVV10": 0, "r²SCAN": 0, "PBEsol": 0, "LDA": 0, "methods_agree_on_the_sign": "too close to tell"}}, "r²SCAN+rVV10_structure_of_the_wurtzite_phase": {"cell_A": [[9.958, 0.0, 0.0], [0.0, 11.499, 0.0], [0.0, 0.0, 10.606]], "fractional_positions": {"Zn": "0.9975 0.0058 0.9988; 0.1577 0.2525 0.0041; 0.9982 0.1637 0.2503; 0.1608 0.4131 0.2453; 0.9922 0.0035 0.5008; 0.1532 0.2537 0.4984; 0.9941 0.1671 0.7517; 0.1547 0.4140 0.7563; 0.9976 0.4977 0.9965; 0.0001 0.6692 0.2548; 0.1578 0.9223 0.2552; 0.9952 0.5009 0.5053; 0.1560 0.7530 0.5004; 0.9913 0.6639 0.7439; 0.1566 0.9189 0.7446; 0.3265 0.1749 0.2579; 0.5037 0.4110 0.2534; 0.5084 0.2484 0.4917; 0.3296 0.4938 0.0056; 0.5051 0.7451 0.9936; 0.5043 0.9230 0.2565; 0.5082 0.7511 0.5055; 0.5071 0.9150 0.7436; 0.8366 0.2504 0.9966; 0.6725 0.1621 0.2591; 0.6755 0.9979 0.5013; 0.8348 0.2491 0.5046; 0.6757 0.1615 0.7413; 0.8376 0.4149 0.7521; 0.6707 0.5037 0.9952; 0.8373 0.7491 0.9967; 0.8407 0.9183 0.2527; 0.6746 0.5018 0.5066; 0.8351 0.7513 0.5015; 0.6774 0.6705 0.7524; 0.8393 0.9158 0.7460", "Cd": "0.1546 0.7497 0.9970; 0.3333 0.9965 0.0116; 0.5077 0.2526 0.0094; 0.3330 0.0000 0.4892; 0.3267 0.1650 0.7437; 0.5057 0.4145 0.7451; 0.3353 0.6671 0.2478; 0.3281 0.4954 0.4901; 0.3302 0.6715 0.7481; 0.6739 0.9946 0.0001; 0.8385 0.4135 0.2497; 0.6700 0.6716 0.2478", "O": "0.9994 0.0032 0.1863; 0.1606 0.2481 0.1919; 0.9946 0.1654 0.4372; 0.1431 0.4123 0.4300; 0.9964 0.0065 0.6867; 0.1459 0.2563 0.6842; 0.9992 0.1688 0.9387; 0.1633 0.4159 0.9442; 0.0130 0.5112 0.1821; 0.1545 0.7612 0.2020; 0.9957 0.6633 0.4417; 0.1455 0.9139 0.4399; 0.9978 0.4999 0.6914; 0.1454 0.7564 0.6873; 0.9830 0.6539 0.9285; 0.1528 0.9265 0.9290; 0.3310 0.0048 0.2214; 0.5030 0.2426 0.2156; 0.3282 0.1875 0.4452; 0.5194 0.4142 0.4406; 0.3328 0.9806 0.6953; 0.5151 0.2372 0.6768; 0.3205 0.1762 0.9491; 0.5008 0.4314 0.9488; 0.3338 0.4822 0.1955; 0.5007 0.7707 0.1774; 0.3328 0.6844 0.4571; 0.5192 0.9108 0.4409; 0.3148 0.4898 0.6946; 0.5178 0.7514 0.6903; 0.3410 0.6580 0.9573; 0.5000 0.9038 0.9280; 0.6721 0.9991 0.2055; 0.8324 0.2343 0.1827; 0.6742 0.1626 0.4451; 0.8338 0.4138 0.4547; 0.6732 0.9966 0.6895; 0.8347 0.2524 0.6908; 0.6812 0.1705 0.9261; 0.8329 0.4147 0.9418; 0.6556 0.4938 0.1804; 0.8502 0.7596 0.1826; 0.6707 0.6654 0.4529; 0.8358 0.9137 0.4395; 0.6859 0.5091 0.6923; 0.8351 0.7540 0.6870; 0.6725 0.6680 0.9410; 0.8522 0.9079 0.9311"}}, "notes_on_the_results": {"doubts": ["In PBEsol and LDA the wurtzite phase's gap is under 0.6 eV, where a functional's error in the gap can weigh heavily on the responses."]}, "run_times": ["one phase's search with PET-MAD, and its r²SCAN+rVV10 relaxations in our DFT code, 2 runs (96 atoms): 112 to 155 s each on 4 vCPUs (AMD EPYC).", "one phase's r²SCAN+rVV10 relaxations in our DFT code as a clamped film, with starts and steps from PET-MAD (96 atoms): 137 s on 8 vCPUs (Intel Xeon).", "r²SCAN+rVV10 relaxations and responses to fields and strains, for 1 phase, in our DFT code (96 atoms): 120 s on one H100.", "the phases relaxed again in r²SCAN, in our DFT code, with steps from PET-MAD (96 atoms): 89 s on 8 vCPUs (Intel Xeon).", "r²SCAN relaxations and responses to fields and strains, for 1 phase, in our DFT code (96 atoms): 78 s on one H100.", "the phases relaxed again in PBEsol, in our DFT code, with steps from PET-MAD (96 atoms): 51 s on 8 vCPUs (AMD EPYC).", "PBEsol relaxations and responses to fields and strains, for 1 phase, in our DFT code (96 atoms): 3,619 s on 16 vCPUs (Intel Xeon).", "the phases relaxed again in LDA, in our DFT code, with steps from PET-MAD (96 atoms): 195 s on 8 vCPUs (Intel Xeon).", "LDA relaxations and responses to fields and strains, for 1 phase, in our DFT code (96 atoms): 3,260 s on 16 vCPUs (AMD EPYC).", "HSE06 single points in our DFT code, with a search for lower electronic states (96 atoms): 30 s on one H100."]}